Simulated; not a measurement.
{"formula": "Y5NiSb2", "space_group": "Pnma", "property": "electric field gradients and quadrupole couplings", "method": {"name": "r²SCAN+rVV10", "program": "our DFT code", "known_error": "In our tests on 74 crystals, none a known magnet or with a U, 83 quadrupole couplings lay typically 10% from the measured ones, but small ones can be far off, and in four salts with nearly degenerate d orbitals Fe's Mössbauer splittings were mostly 1.6 to 3 times too large."}, "notes": ["The gradients are for atoms at rest. Vzz is the tensor's principal value of largest size. A coupling is the size of eQVzz/h, for the isotope's tabulated quadrupole moment Q (Stone, IAEA, INDC(NDS)-0833, 2021). A site's number counts its element's sites in the structure's order.", "Spin–orbit coupling is left out, which can move the gradients at and beside Sb. In our tests it moved some heavy elements' by next to nothing, and Bi's in Bi₂Se₃ by over half.", "The gradient at Ni is less sure than the known error says. In our repeats of gradients over 0.3 × 10²¹ V/m² that passed our other checks, our DFT code's and VASP's sizes differed by over a quarter at 17 of 48 sites of Ni and 12 of 44 of Ir, against 4% of all others.", "The gradients are those of the magnetic state, whose order, uneven filling of the orbitals or slight distortion can give a site a gradient or an asymmetry that the structure's symmetry forbids. Where it makes a site's atoms differ, the largest is given. An NQR line leaves out the hyperfine field of that order, which would split it."], "caution": "Some of these results are doubtful; see the notes after them.", "values": {"sites": {"Y1": {"Vzz_1e21_V_per_m2": 2.24, "asymmetry": 0.61}, "Y2": {"Vzz_1e21_V_per_m2": -4.14, "asymmetry": 0.39}, "Y3": {"Vzz_1e21_V_per_m2": -4.67, "asymmetry": 0.16}, "Y4": {"Vzz_1e21_V_per_m2": -5.38, "asymmetry": 0.88}, "Ni": {"Vzz_1e21_V_per_m2": -3.12, "asymmetry": 0.73, "isotope": "61Ni", "quadrupole_coupling_size_MHz": 12.2, "highest_NQR_line_MHz": 6.63}, "Sb": {"Vzz_1e21_V_per_m2": -5.72, "asymmetry": 0.77, "Vzz_axis": "at 43° to its shortest bond (to Y)", "isotope": "121Sb", "quadrupole_coupling_size_MHz": 75.1, "highest_NQR_line_MHz": 20.6}}}, "structure": {"cell": {"a": 12.14, "b": 8.745, "c": 7.96}, "sites": [["Y", "4c", 0.0009, 0.25, 0.0434], ["Y", "4c", 0.1927, 0.25, 0.6301], ["Y", "4c", 0.2944, 0.25, 0.1601], ["Y", "8d", 0.0675, 0.5371, 0.3201], ["Ni", "4c", 0.0113, 0.25, 0.4267], ["Sb", "8d", 0.1734, 0.0071, 0.9339]], "relaxed_in": "r²SCAN+rVV10", "starting_structure": "a guess, made by putting other elements into another crystal's structure, and relaxing or resizing it with learned potentials"}, "ground_state": {"method": "r²SCAN+rVV10", "program": "our DFT code", "energy_above_hull_meV_per_atom": 0, "magnetic_order": "ferromagnetic", "kind_of_order_is_decided_in_this_method": false}, "notes_on_the_results": {"notes": ["By Löwdin's projections, Sb's p orbital along the axis of Vzz holds 1.33 electrons, and the two across it 1.32 each on average. These counts move charge from anions to cations, so they compare only between sites with like neighbours, and to about 0.03 electron. In our tests an imbalance of under 0.2 electron followed the gradient poorly.", "At Y1, Y2, Y3, Y4 and Ni, a coarser mesh of k-points may change the gradient by up to a quarter, or by 0.04 × 10²¹ V/m² where it is small.", "Where the asymmetry is near 1, Vzz's sign and axis say little.", "The remaining notes are on the crystal's structure and ground state.", "DFT often gives a metal weak moments that the real one lacks, so this one's may not be real."]}, "run_times": {"this_property": ["Our DFT code, r²SCAN+rVV10 single point with electric field gradients, 2 runs (32 atoms, spin-polarised): 3.1 min (72 k-points) and 3.6 min (120 k-points) on 16 vCPUs.", "Our DFT code, r²SCAN+rVV10 single point (32 atoms, 120 k-points, spin-polarised): 5.8 min on 16 vCPUs (Intel Xeon).", "Together these used 3.3 vCPU-hours."]}}